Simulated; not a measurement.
{"material": "amorphous SiO₂/largely crystalline HfO₂ with an oxide layer of 50% Mg and 50% Nb, at 10.9×10¹⁴ cations/cm²", "family": "thinner and thicker dipole layers between amorphous silica and largely crystalline hafnia", "design": {"dopant": "Mg", "codopant": "Nb", "share": 50, "cations": 12}, "added_cations_1e14_per_cm2": {"Mg": 5.44, "Nb": 5.44}, "method": "Learned potentials made this structure. NEP89 quenched the two films, and PET-MAD relaxed them, and then, with every mass set to 25 u, melted the middle of the stack at 5000 K, held it at 3200 K for 4.5 ps, cooled it to 1400 K in 9 ps and then to 100 K, and relaxed it. r²SCAN at 500 eV (PAW, Γ point, dipole correction) then relaxed it for up to 12 steps, towards 0.12 eV/Å. Atoms tagged 0 stayed where the potentials put them, and those tagged 2 moved as one body. The undoped stacks' and crystalline oxides' values were calculated beforehand in the DFT code, with the same PAW files. A threshold shift is the vacuum step of a blank, which is the same stack with a layer of HfO₂, less this stack's. The blank's layer has as many cations as this one. What HSE06 adds to the blank is taken from a blank with eight. No cell was tested for whether bonds still join the silica to the hafnia.", "check_against_measurements": "At this dose the method failed its check. With La, Al and Y, mean shifts from the blank were 0.37 V off, where predicting no shift gives 0.29, though the three came out in the measured order. From the stack with no layer, which wasn't the check's zero, they were 0.20 V off. The measured values were interpolated or scaled from other doses, and the other elements and quantities are unchecked at this one. Measured with Mg alone, in other stacks: −0.2 V (Ritzenthaler et al., ICICDT 2015) and −0.5 V (Sato et al., VLSI Symposium 2008), both at unknown doses. No measured shift was compared for Nb.", "limits": "There is no silicon channel, gate metal or fixed charge, and the layer was put at the interface by hand. The potentials have no explicit long-range electrostatics. PET-MAD's energies favour large dipoles more than r²SCAN's do, so it probably exaggerates differences between layers. The slab's free faces can set its gap. The melt's height is fixed by an assumed volume for each oxide, which the added thickness mostly repeats.", "note": "This is one small glass. Its step scatters from glass to glass by 0.6 to 1.2 V, depending on the layer, so only the mean of many is a prediction. A state's shares are as the DFT code divides it among the atoms, and another division would give other shares.", "zero_of_the_shifts": "The blank only adds HfO₂ to HfO₂, which should shift nothing, yet its vacuum step lies 0.41 ± 0.05 V from that of the stack with no layer, for an unknown cause. So the zero of these shifts is unsure by about that much, and those from the blank were mostly more negative than the measured ones. This layer's mean shift is negative from the blank and positive from the stack with no layer, so the calculation doesn't show which way it moves a threshold.", "threshold_shift_of_all_cells_V": {"mean": -0.16, "standard_error": 0.075, "cells": 128, "mean_from_the_stack_with_no_layer": 0.25}, "r2SCAN": {"vacuum_step_hafnia_less_silica_eV": -0.339, "slab_gap_eV": 2.877, "highest_filled_state_shares": {"O": 0.97, "Si": 0.01, "Hf": 0.01, "Nb": 0.01, "Mg": 0.01}, "lowest_empty_state_shares": {"O": 0.33, "Si": 0.03, "Hf": 0.0, "Nb": 0.65, "Mg": 0.0}, "threshold_shift_V": -1.517, "largest_force_left_eV_per_angstrom": 0.089, "dopants": {"Mg": {"effective_coordination_number": 4.2, "oxygen_bond_angstrom": 2.011, "share_of_its_oxygens_on_Si": 0.39, "share_of_its_oxygens_on_Hf": 0.35}, "Nb": {"effective_coordination_number": 4.54, "oxygen_bond_angstrom": 1.917, "share_of_its_oxygens_on_Si": 0.26, "share_of_its_oxygens_on_Hf": 0.41}}, "Si_O_Si_bridges": 42, "oxygens_on_one_Si": 12, "O_O_bonds": 0}, "structure_from_the_learned_potentials": {"cell_angstrom": [10.5, 10.5, 30.0], "elements": "O O Si O O Si O Si Si O O O Si O O O O O O O O O O Si O O O O O Si Si O Si Si O O O O Si O O O O Si Si O Si Si Si O O Si Si O Si O O O Si O O O Si O Si O O Si O O O Si O O Hf O O O Hf O Hf O O O O O O Hf O O Hf O O O O O Hf O Hf O Hf O Hf O Hf Hf O Hf Hf Hf O Hf O O Hf O O Hf O Hf O Hf O O O O O O O O Hf Hf O Hf O O O O Hf O Hf O O O Nb Nb Nb Nb O O Mg O O O O O O O Nb O O Mg O O Mg O O O O O O Nb O Mg O Mg Mg", "tags": "101110010000011110111100011001100101111000100010100000101101001000011010121221211211122112111121122211222212222121212122112212211112111222211212111111111111111111111111111111111", "positions_angstrom": [[6.351, 7.107, 11.002], [4.267, 9.809, 8.689], [1.792, 1.092, 11.567], [6.641, 4.204, 18.41], [0.242, 1.482, 11.376], [1.011, 0.326, 6.642], [6.202, 9.382, 6.768], [7.067, 1.313, 12.668], [4.406, 6.244, 7.11], [1.91, 1.123, 5.54], [3.037, 5.492, 7.501], [6.726, 3.792, 5.081], [10.164, 8.204, 6.529], [1.173, 6.508, 9.85], [6.182, 2.49, 13.268], [1.911, 10.189, 12.396], [8.74, 3.275, 11.393], [7.624, 4.59, 7.499], [2.494, 8.927, 10.24], [6.642, 10.353, 13.306], [8.681, 1.264, 13.049], [2.578, 0.972, 10.156], [8.337, 10.475, 7.759], [10.288, 6.881, 9.07], [7.386, 8.302, 8.807], [1.996, 4.053, 9.278], [8.136, 8.985, 11.43], [5.408, 3.419, 7.362], [9.9, 5.67, 8.064], [2.937, 9.049, 11.797], [5.15, 9.662, 13.502], [10.489, 1.35, 7.347], [3.357, 1.663, 6.067], [2.093, 5.274, 10.353], [8.288, 2.269, 6.427], [9.533, 8.371, 14.607], [1.442, 4.67, 11.707], [2.492, 2.308, 12.481], [7.746, 7.89, 10.364], [9.252, 4.658, 5.577], [2.946, 2.609, 7.348], [0.332, 9.541, 5.916], [4.43, 9.732, 12.02], [2.288, 4.052, 7.676], [7.985, 3.82, 6.108], [8.599, 2.178, 9.063], [7.693, 2.677, 10.281], [4.647, 9.438, 7.148], [2.779, 10.146, 9.203], [0.233, 6.815, 5.894], [1.908, 10.267, 7.866], [6.268, 4.406, 8.352], [8.918, 1.454, 7.665], [4.84, 5.424, 5.744], [1.578, 3.698, 12.968], [10.433, 8.205, 8.143], [3.13, 7.585, 12.419], [6.592, 3.782, 9.807], [7.622, 9.087, 7.422], [9.07, 6.932, 10.147], [4.16, 0.255, 6.294], [5.475, 5.844, 8.319], [9.689, 2.319, 12.296], [4.175, 7.852, 6.9], [10.364, 5.351, 6.532], [8.543, 8.26, 6.369], [1.026, 4.237, 6.675], [9.33, 7.645, 16.006], [2.779, 0.9, 21.072], [4.233, 2.712, 5.15], [6.96, 1.431, 11.039], [5.255, 3.833, 5.766], [6.411, 5.618, 15.918], [6.699, 0.811, 24.859], [6.892, 2.552, 20.731], [6.702, 4.31, 24.869], [1.448, 0.809, 24.86], [6.677, 0.441, 16.639], [2.743, 9.551, 24.491], [0.171, 9.553, 19.384], [7.078, 5.955, 20.705], [9.469, 2.558, 23.1], [5.558, 0.738, 21.264], [8.109, 4.196, 20.817], [4.27, 0.278, 14.37], [9.14, 7.81, 24.912], [6.747, 6.057, 22.907], [4.283, 7.899, 19.571], [9.536, 3.904, 17.575], [6.744, 9.56, 22.902], [1.762, 6.019, 20.789], [10.292, 2.626, 19.552], [2.863, 7.774, 21.041], [5.548, 7.962, 21.256], [6.748, 2.567, 22.905], [0.436, 6.093, 19.268], [6.142, 2.37, 17.516], [1.496, 6.055, 22.907], [2.746, 2.554, 24.493], [6.7, 7.812, 24.861], [7.002, 9.518, 20.868], [8.115, 0.76, 21.054], [7.995, 9.557, 24.486], [4.216, 9.553, 23.1], [0.082, 0.808, 23.386], [7.996, 2.556, 24.49], [5.143, 2.528, 19.507], [7.996, 6.057, 24.492], [2.744, 6.052, 24.495], [0.081, 7.807, 23.387], [3.889, 7.804, 24.918], [4.168, 0.732, 19.691], [3.894, 4.303, 24.919], [3.068, 6.273, 18.966], [5.33, 7.805, 23.39], [0.33, 7.775, 21.198], [4.218, 6.055, 23.107], [9.432, 0.718, 19.47], [1.447, 7.804, 24.863], [0.085, 4.308, 23.39], [4.259, 3.835, 17.51], [1.63, 9.547, 20.798], [9.14, 0.805, 24.911], [9.467, 9.559, 23.094], [2.871, 4.23, 20.598], [3.888, 0.799, 24.913], [1.498, 2.564, 22.906], [8.325, 6.123, 18.858], [0.424, 4.376, 21.294], [1.514, 4.456, 16.997], [4.485, 4.578, 19.372], [5.335, 4.307, 23.394], [5.614, 4.37, 21.204], [1.485, 2.587, 20.776], [1.934, 2.055, 16.098], [4.22, 2.557, 23.106], [1.494, 9.556, 22.904], [9.144, 4.306, 24.913], [5.33, 0.805, 23.388], [8.142, 7.748, 20.876], [9.646, 7.74, 19.385], [1.451, 4.307, 24.868], [7.89, 8.292, 16.566], [9.468, 6.058, 23.103], [7.845, 4.931, 17.018], [3.236, 0.677, 16.103], [0.577, 2.647, 17.62], [6.723, 9.366, 17.53], [3.423, 6.11, 16.003], [9.028, 6.038, 15.944], [4.267, 2.15, 13.516], [2.365, 4.312, 14.164], [10.398, 7.725, 17.26], [0.293, 0.786, 21.214], [8.165, 9.456, 18.976], [7.302, 3.261, 16.097], [5.316, 8.145, 13.976], [5.576, 6.291, 19.384], [3.128, 4.314, 16.017], [5.244, 5.336, 13.152], [2.08, 2.19, 18.821], [6.125, 4.051, 14.632], [7.557, 1.777, 18.87], [3.047, 9.55, 19.278], [9.618, 4.525, 19.603], [2.44, 9.696, 16.397], [0.092, 3.147, 13.339], [10.108, 1.118, 17.477], [5.191, 8.295, 17.275], [5.648, 9.668, 19.31], [4.439, 3.033, 15.192], [4.795, 6.578, 11.979], [4.382, 1.015, 17.568], [1.471, 6.398, 17.561], [3.66, 5.668, 10.703], [5.132, 7.087, 15.711], [8.558, 9.235, 13.252]]}, "structure_after_r2SCAN": {"cell_angstrom": [10.5, 10.5, 30.0], "elements": "O O Si O O Si O Si Si O O O Si O O O O O O O O O O Si O O O O O Si Si O Si Si O O O O Si O O O O Si Si O Si Si Si O O Si Si O Si O O O Si O O O Si O Si O O Si O O O Si O O Hf O O O Hf O Hf O O O O O O Hf O O Hf O O O O O Hf O Hf O Hf O Hf O Hf Hf O Hf Hf Hf O Hf O O Hf O O Hf O Hf O Hf O O O O O O O O Hf Hf O Hf O O O O Hf O Hf O O O Nb Nb Nb Nb O O Mg O O O O O O O Nb O O Mg O O Mg O O O O O O Nb O Mg O Mg Mg", "tags": "101110010000011110111100011001100101111000100010100000101101001000011010121221211211122112111121122211222212222121212122112212211112111222211212111111111111111111111111111111111", "positions_angstrom": [[6.358, 7.159, 11.011], [4.267, 9.809, 8.689], [1.745, 1.097, 11.521], [6.534, 4.411, 18.262], [0.192, 1.491, 11.327], [1.011, 0.326, 6.642], [6.202, 9.382, 6.768], [7.011, 1.347, 12.607], [4.406, 6.244, 7.11], [1.91, 1.123, 5.54], [3.037, 5.492, 7.501], [6.726, 3.792, 5.081], [10.164, 8.204, 6.529], [1.183, 6.524, 9.813], [6.162, 2.559, 13.177], [1.826, 10.197, 12.352], [8.699, 3.282, 11.393], [7.624, 4.59, 7.499], [2.405, 8.925, 10.189], [6.558, 10.384, 13.189], [8.634, 1.247, 12.999], [2.56, 0.979, 10.129], [8.337, 10.475, 7.759], [10.288, 6.881, 9.07], [7.386, 8.302, 8.807], [2.027, 4.06, 9.274], [8.166, 9.066, 11.354], [5.408, 3.419, 7.362], [9.9, 5.67, 8.064], [2.821, 9.036, 11.755], [5.057, 9.717, 13.359], [10.489, 1.35, 7.347], [3.357, 1.663, 6.067], [2.096, 5.298, 10.341], [8.288, 2.269, 6.427], [9.576, 8.531, 14.453], [1.343, 4.664, 11.628], [2.439, 2.319, 12.415], [7.75, 7.914, 10.365], [9.252, 4.658, 5.577], [2.946, 2.609, 7.348], [0.332, 9.541, 5.916], [4.337, 9.709, 11.88], [2.288, 4.052, 7.676], [7.985, 3.82, 6.108], [8.599, 2.178, 9.063], [7.678, 2.684, 10.264], [4.647, 9.438, 7.148], [2.775, 10.147, 9.197], [0.233, 6.815, 5.894], [1.908, 10.267, 7.866], [6.268, 4.406, 8.352], [8.918, 1.454, 7.665], [4.84, 5.424, 5.744], [1.533, 3.709, 12.886], [10.433, 8.205, 8.143], [3.007, 7.6, 12.413], [6.583, 3.792, 9.803], [7.622, 9.087, 7.422], [9.069, 6.941, 10.144], [4.16, 0.255, 6.294], [5.475, 5.844, 8.319], [9.658, 2.318, 12.274], [4.175, 7.852, 6.9], [10.364, 5.351, 6.532], [8.543, 8.26, 6.369], [1.026, 4.237, 6.675], [9.257, 7.855, 15.853], [2.667, 1.136, 20.9], [4.233, 2.712, 5.15], [6.927, 1.432, 10.978], [5.255, 3.833, 5.766], [6.342, 5.765, 15.77], [6.584, 1.039, 24.682], [6.785, 2.769, 20.557], [6.588, 4.539, 24.692], [1.333, 1.037, 24.683], [6.536, 0.656, 16.438], [2.629, 9.78, 24.314], [0.061, 9.782, 19.213], [6.967, 6.175, 20.545], [9.355, 2.787, 22.923], [5.454, 0.948, 21.086], [7.996, 4.416, 20.644], [4.197, 0.347, 14.21], [9.026, 8.039, 24.735], [6.633, 6.286, 22.731], [4.166, 8.116, 19.419], [9.45, 4.123, 17.423], [6.629, 9.789, 22.725], [1.65, 6.239, 20.622], [10.188, 2.842, 19.37], [2.752, 7.988, 20.874], [5.434, 8.197, 21.082], [6.634, 2.796, 22.729], [0.329, 6.308, 19.096], [6.021, 2.59, 17.336], [1.381, 6.283, 22.731], [2.631, 2.783, 24.317], [6.585, 8.04, 24.684], [6.89, 9.741, 20.695], [8.01, 0.981, 20.881], [7.881, 9.786, 24.309], [4.101, 9.782, 22.923], [-0.033, 1.037, 23.209], [7.882, 2.785, 24.313], [5.036, 2.747, 19.352], [7.882, 6.286, 24.316], [2.63, 6.281, 24.318], [-0.034, 8.036, 23.21], [3.775, 8.033, 24.741], [4.066, 0.952, 19.536], [3.779, 4.531, 24.743], [2.966, 6.488, 18.789], [5.216, 8.033, 23.213], [0.218, 7.996, 21.016], [4.104, 6.284, 22.93], [9.314, 0.944, 19.293], [1.333, 8.033, 24.686], [-0.03, 4.536, 23.213], [4.17, 4.025, 17.378], [1.519, 9.781, 20.629], [9.026, 1.034, 24.734], [9.353, 9.787, 22.918], [2.759, 4.45, 20.43], [3.774, 1.028, 24.736], [1.384, 2.793, 22.73], [8.222, 6.328, 18.678], [0.308, 4.602, 21.114], [1.422, 4.639, 16.796], [4.385, 4.804, 19.228], [5.22, 4.536, 23.217], [5.505, 4.601, 21.029], [1.373, 2.812, 20.613], [1.875, 2.22, 15.934], [4.106, 2.786, 22.93], [1.38, 9.784, 22.727], [9.029, 4.534, 24.737], [5.215, 1.034, 23.211], [8.029, 7.966, 20.69], [9.548, 7.969, 19.221], [1.337, 4.536, 24.691], [7.816, 8.551, 16.343], [9.354, 6.286, 22.927], [7.786, 5.14, 16.907], [3.155, 0.816, 15.952], [0.489, 2.838, 17.446], [6.624, 9.593, 17.339], [3.363, 6.243, 15.806], [8.934, 6.255, 15.797], [4.241, 2.283, 13.44], [2.404, 4.35, 14.0], [10.298, 7.939, 17.12], [0.18, 1.014, 21.033], [8.057, 9.676, 18.79], [7.265, 3.434, 15.979], [5.225, 8.177, 13.793], [5.476, 6.521, 19.216], [3.07, 4.454, 15.88], [5.216, 5.401, 13.091], [1.973, 2.418, 18.646], [6.112, 4.173, 14.526], [7.44, 1.98, 18.695], [2.944, 9.773, 19.132], [9.521, 4.739, 19.451], [2.328, 9.864, 16.273], [0.066, 3.141, 13.317], [10.013, 1.322, 17.286], [5.111, 8.509, 17.063], [5.549, 9.876, 19.117], [4.449, 3.123, 15.134], [4.774, 6.698, 11.994], [4.255, 1.206, 17.425], [1.357, 6.579, 17.396], [3.633, 5.729, 10.72], [5.07, 7.211, 15.596], [8.599, 9.44, 13.146]]}, "run_times": ["melt and quench of 2 cells with the learned potential PET-MAD, 64 runs (177 atoms): 2,523 to 6,088 s each on 4 vCPUs (AMD EPYC, Intel Xeon).", "r²SCAN relaxation, 128 runs (177 atoms): 108 to 919 s each on 16 vCPUs (AMD EPYC, Intel Xeon).", "HSE06 single point, 4 runs (177 atoms): 481 to 632 s each on 16 vCPUs (AMD EPYC)."]}